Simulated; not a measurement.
{"material": "amorphous Be₀.₆Mg₀.₄O₀.₇₃N₀.₁₈ on monolayer MoS₂", "family": "amorphous insulators on monolayer channels", "design": {"channel": "MoS2", "host": "Be", "guest": "Mg", "share": 0.4, "nitrogen": 0.2}, "what": "one periodic stack of amorphous Be₀.₆Mg₀.₄O₀.₇₃N₀.₁₈ and monolayer MoS₂, with two interfaces", "formula": "Be51Mg34Mo12H8N16O65S24", "method": "A stack is periodic, with one perfect trigonal prismatic sheet of 12 formula units between the two faces of a film of the insulator. The film was melted and quenched alone by the learned potential PET-MAD, with every mass set to 25 u, and four hydrogens on each face, which extra anions balance (two H₂O in an oxide). Restraints kept it within 21 Å, the anions apart, and each hydrogen on an anion near its face. That potential, with D3's dispersion, laid the sheet on the film and set the stack's height. Then r²SCAN+rVV10 relaxed its atoms for up to about eight steps at Γ, and r²SCAN at one other k-point lined up the sheet and the film's middle by the potentials at their atoms. The insulator's edges are medians over 6 cells of the glass alone, which PET-MAD quenched and r²SCAN relaxed. They are from PBE0 with 1/ε∞ of exact exchange, in one snapshot of PET-MAD's zero-point and 300 K vibrations. The sheet is cut from the 2H crystal, as r²SCAN+rVV10 relaxes that. Its edges are the free sheet's in HSE06, each moved as spin–orbit coupling moves r²SCAN's. The code is our DFT code, but for the crystal, the spin–orbit shifts and the glass's ε∞, which are VASP's.", "check_against_measurements": {"summary": "This method failed its check, against 20 barriers for holes by photoemission on MoS₂ and WS₂ of one or more layers. A change of insulator was 1.31 eV off (root mean square), where 0.5 was allowed and predicting no change gives 1.28. The values were 1.0 eV off, and the worst, one each of TiO₂ and ZnO, 2.5 eV. Three changes of channel on silica were 0.95 eV off, against 0.57. Six conduction edges by internal photoemission were from 0.4 eV too low to 1.4 eV too high. These figures are from before hydrogen was tethered to the anions in the melt. The channel's gap, which the barrier for electrons subtracts, is unchecked, as are the density, the permittivity and the bonds.", "properties": {}}, "caveats": ["The barriers rest on the dipoles of the film's faces, which the potential and the assumed amount of hydrogen set, and the standard errors leave that out. The potential feels no long-range field, and nothing keeps a film unpolarised. So a stack's barriers are for the film's middle, between faces whose own can differ by 2 eV. An insulator that is grown on a sheet may meet it quite differently, and its screening of the sheet's gap isn't included.", "A stack has a gap if r²SCAN gives it over 0.3 eV at its one k-point. The others are averaged in, and the mean is unsound if they are the majority.", "By our own rule, a cell is partly crystallised if its cations' strongest Bragg peak is over half a perfect crystal's. Glassy ones have 0.15 to 0.4 of it, and some lie between.", "The hybrid's gaps of these glasses can miss those of real films by about 2 eV either way. Silica's is 9.9 eV against a measured 8.9 (Afanas'ev and Stesmans, 2000).", "The quick quench leaves defects in some films, such as molecules of water, or silicon with under four anions."], "this_stack": {"electron_barrier_ev": 3.289, "hole_barrier_ev": -0.003, "r2scan_gap_at_one_k_point_ev": 0.15}, "mean_of_all_stacks": {"electron_barrier_ev": 3.146, "hole_barrier_ev": 0.142, "percent_with_a_gap": 62.5}, "partly_crystallised": false, "strongest_bragg_peak_of_the_cations": 0.101, "closest_pair_across_without_hydrogen": {"atoms": "S–O", "angstrom": 2.88}, "hydrogens_on_no_anion": 0, "quench_ps": 15.3, "structure_from_learned_potential": {"lattice_angstrom": [[11.0, 0.0, 0.0], [-5.5, 9.526, 0.0], [0.0, 0.0, 26.119]], "sites_fractional": [["Mo", 0.1844, 0.6738, 0.0604], ["S", 0.8502, 0.341, 0.0012], ["S", 0.8519, 0.3421, 0.1182], ["Mo", 0.3509, 0.0065, 0.0593], ["S", 0.0183, 0.6737, 0.0006], ["S", 0.018, 0.674, 0.1198], ["Mo", 0.1846, 0.1735, 0.06], ["S", 0.8503, 0.8392, 0.0007], ["S", 0.8508, 0.8403, 0.1197], ["Mo", 0.3516, 0.5066, 0.0606], ["S", 0.0175, 0.1724, 0.0007], ["S", 0.0173, 0.1729, 0.1196], ["Mo", 0.5172, 0.8393, 0.0599], ["S", 0.1864, 0.5082, 0.0013], ["S", 0.1847, 0.5073, 0.12], ["Mo", 0.5178, 0.3407, 0.06], ["S", 0.1842, 0.007, 0.0002], ["S", 0.1867, 0.0079, 0.1191], ["Mo", 0.6839, 0.6725, 0.0605], ["S", 0.3512, 0.3409, 0.0008], ["S", 0.351, 0.3398, 0.1199], ["Mo", 0.8505, 0.0061, 0.06], ["S", 0.5176, 0.6725, 0.0009], ["S", 0.5176, 0.6738, 0.12], ["Mo", 0.6828, 0.1718, 0.0595], ["S", 0.3506, 0.8391, 0.0003], ["S", 0.3515, 0.8414, 0.1194], ["Mo", 0.8509, 0.509, 0.06], ["S", 0.5172, 0.1738, 0.9999], ["S", 0.5161, 0.1731, 0.1185], ["Mo", 0.0182, 0.8402, 0.0601], ["S", 0.6841, 0.5075, 0.0006], ["S", 0.6842, 0.5063, 0.1198], ["Mo", 0.019, 0.3399, 0.0601], ["S", 0.6838, 0.0052, 0.0002], ["S", 0.6835, 0.0055, 0.1191], ["Be", 0.0966, 0.041, 0.7942], ["Be", 0.2632, 0.4177, 0.6079], ["O", 0.6885, 0.2466, 0.498], ["Be", 0.9413, 0.2664, 0.6531], ["O", 0.2738, 0.0693, 0.4039], ["O", 0.0291, 0.5795, 0.8515], ["Mg", 0.5358, 0.1221, 0.5442], ["O", 0.8335, 0.593, 0.3738], ["Mg", 0.1602, 0.8434, 0.6015], ["Be", 0.6022, 0.716, 0.4831], ["N", 0.0963, 0.255, 0.6255], ["Be", 0.223, 0.1832, 0.4225], ["Mg", 0.7604, 0.4919, 0.495], ["Be", 0.7833, 0.9023, 0.4308], ["Be", 0.6391, 0.9035, 0.2748], ["Be", 0.9801, 0.582, 0.3856], ["Be", 0.559, 0.2346, 0.4603], ["O", 0.2401, 0.0829, 0.6201], ["O", 0.236, 0.5453, 0.4442], ["Mg", 0.7487, 0.4562, 0.7129], ["Mg", 0.7636, 0.3985, 0.5977], ["O", 0.5697, 0.7401, 0.2801], ["Mg", 0.6093, 0.6527, 0.6858], ["N", 0.848, 0.9868, 0.6496], ["Mg", 0.6644, 0.6382, 0.2646], ["Be", 0.7183, 0.6354, 0.586], ["Be", 0.8989, 0.6194, 0.3172], ["N", 0.1564, 0.1419, 0.4803], ["Mg", 0.6748, 0.3878, 0.8082], ["O", 0.5758, 0.9639, 0.5458], ["O", 0.3628, 0.9586, 0.588], ["O", 0.3512, 0.4244, 0.3255], ["O", 0.7826, 0.3484, 0.8573], ["Be", 0.0073, 0.6433, 0.8029], ["Mg", 0.1886, 0.0275, 0.694], ["O", 0.6948, 0.1858, 0.2151], ["N", 0.0861, 0.7989, 0.6766], ["Be", 0.2616, 0.6138, 0.6049], ["N", 0.5557, 0.2141, 0.6179], ["Be", 0.5389, 0.0649, 0.2253], ["N", 0.931, 0.4711, 0.5275], ["O", 0.541, 0.4437, 0.2539], ["Mg", 0.4382, 0.8276, 0.6942], ["Be", 0.9193, 0.7098, 0.6507], ["O", 0.4941, 0.7108, 0.5232], ["N", 0.6431, 0.2466, 0.7454], ["O", 0.8721, 0.8588, 0.395], ["O", 0.2513, 0.0715, 0.8103], ["Be", 0.5492, 0.0848, 0.723], ["Be", 0.3166, 0.2175, 0.4999], ["O", 0.4149, 0.7573, 0.6124], ["Mg", 0.3441, 0.5218, 0.4986], ["Be", 0.1055, 0.5205, 0.2927], ["N", 0.026, 0.5832, 0.3238], ["O", 0.955, 0.0384, 0.5533], ["O", 0.3284, 0.2284, 0.7107], ["O", 0.9958, 0.3469, 0.8046], ["O", 0.0419, 0.9436, 0.2291], ["O", 0.5266, 0.9413, 0.26], ["Be", 0.9147, 0.4039, 0.3343], ["Be", 0.048, 0.6215, 0.5497], ["O", 0.8579, 0.6932, 0.2766], ["Mg", 0.086, 0.9637, 0.3737], ["N", 0.632, 0.699, 0.6099], ["Mg", 0.7634, 0.1815, 0.4297], ["O", 0.7483, 0.8535, 0.4866], ["O", 0.2509, 0.2731, 0.8732], ["O", 0.1254, 0.7912, 0.7832], ["O", 0.8938, 0.3852, 0.3987], ["Mg", 0.3731, 0.5524, 0.391], ["O", 0.0899, 0.7783, 0.5261], ["Mg", 0.2323, 0.0529, 0.2587], ["Be", 0.905, 0.9269, 0.695], ["O", 0.247, 0.2556, 0.2524], ["Be", 0.9518, 0.4086, 0.8542], ["Mg", 0.8277, 0.2449, 0.7572], ["O", 0.9993, 0.0801, 0.8231], ["O", 0.2357, 0.6794, 0.7121], ["O", 0.7574, 0.3285, 0.3114], ["O", 0.2643, 0.6048, 0.2689], ["O", 0.2323, 0.4276, 0.7413], ["Be", 0.4005, 0.3398, 0.3601], ["Be", 0.0271, 0.7154, 0.4718], ["Mg", 0.6806, 0.3639, 0.3774], ["Be", 0.4804, 0.8422, 0.5038], ["O", 0.1172, 0.8888, 0.3109], ["Mg", 0.7743, 0.0191, 0.5315], ["Mg", 0.2914, 0.9646, 0.4648], ["N", 0.3889, 0.847, 0.4601], ["O", 0.4138, 0.3859, 0.5091], ["O", 0.3733, 0.3588, 0.6059], ["O", 0.1317, 0.6377, 0.599], ["Mg", 0.8707, 0.0158, 0.3508], ["N", 0.9274, 0.2263, 0.4969], ["O", 0.5706, 0.1539, 0.4103], ["Mg", 0.0659, 0.2533, 0.8558], ["Be", 0.9232, 0.0426, 0.7707], ["Be", 0.1461, 0.374, 0.6815], ["Be", 0.5198, 0.7202, 0.5837], ["O", 0.3957, 0.9687, 0.3456], ["O", 0.8175, 0.2439, 0.6173], ["Be", 0.49, 0.4336, 0.4514], ["Be", 0.4894, 0.4128, 0.5606], ["Mg", 0.0361, 0.3611, 0.5625], ["Be", 0.97, 0.0887, 0.6103], ["O", 0.0766, 0.1341, 0.3616], ["N", 0.106, 0.6988, 0.4233], ["Be", 0.3297, 0.2251, 0.8368], ["Be", 0.7555, 0.0198, 0.6903], ["O", 0.6099, 0.3955, 0.4448], ["Be", 0.2038, 0.801, 0.7195], ["O", 0.6145, 0.0281, 0.6781], ["O", 0.5305, 0.5978, 0.4437], ["O", 0.3507, 0.3455, 0.4142], ["O", 0.8618, 0.5725, 0.7748], ["O", 0.0114, 0.3559, 0.8993], ["N", 0.0156, 0.9827, 0.7404], ["Mg", 0.4035, 0.4119, 0.749], ["O", 0.2626, 0.5138, 0.6527], ["O", 0.5799, 0.4743, 0.7088], ["Be", 0.4192, 0.6987, 0.2994], ["Be", 0.4363, 0.9936, 0.2893], ["Mg", 0.1442, 0.2841, 0.3129], ["O", 0.2396, 0.4928, 0.561], ["Be", 0.8415, 0.3064, 0.5124], ["Be", 0.0292, 0.1481, 0.5051], ["Mg", 0.2091, 0.7799, 0.3465], ["Be", 0.388, 0.093, 0.6142], ["O", 0.8578, 0.54, 0.652], ["Mg", 0.9589, 0.773, 0.7412], ["O", 0.4689, 0.3315, 0.8113], ["N", 0.9944, 0.366, 0.7012], ["Be", 0.3105, 0.5849, 0.7116], ["O", 0.7306, 0.9959, 0.4053], ["Mg", 0.0551, 0.5795, 0.6705], ["Mg", 0.0351, 0.4378, 0.4542], ["O", 0.873, 0.6914, 0.4692], ["Mg", 0.5748, 0.2894, 0.274], ["Be", 0.2275, 0.2149, 0.6178], ["O", 0.3866, 0.7192, 0.3548], ["O", 0.6574, 0.4871, 0.561], ["Be", 0.2532, 0.7004, 0.4422], ["Mg", 0.9329, 0.8542, 0.5241], ["Be", 0.8439, 0.7082, 0.4114], ["Be", 0.0813, 0.3948, 0.7549], ["O", 0.482, 0.2692, 0.344], ["Mg", 0.4804, 0.3223, 0.6607], ["Be", 0.4247, 0.1143, 0.3741], ["Mg", 0.4315, 0.1821, 0.7595], ["Mg", 0.5037, 0.9145, 0.3934], ["O", 0.417, 0.1524, 0.497], ["Be", 0.2597, 0.9398, 0.7847], ["O", 0.8043, 0.0571, 0.7463], ["Be", 0.3955, 0.3902, 0.2725], ["O", 0.472, 0.6791, 0.7201], ["O", 0.787, 0.0225, 0.2885], ["O", 0.0151, 0.3535, 0.2982], ["O", 0.8211, 0.7592, 0.6885], ["Be", 0.9956, 0.8307, 0.2712], ["Mg", 0.8162, 0.2075, 0.2729], ["N", 0.4251, 0.0966, 0.2485], ["Be", 0.4541, 0.8943, 0.5866], ["Be", 0.7879, 0.8235, 0.6266], ["N", 0.3697, 0.973, 0.7358], ["O", 0.881, 0.7572, 0.5937], ["Be", 0.6604, 0.1606, 0.6397], ["H", 0.991, 0.9302, 0.198], ["H", 0.2297, 0.2558, 0.2162], ["H", 0.7214, 0.2386, 0.1838], ["H", 0.2714, 0.6026, 0.2323], ["H", 0.9991, 0.3672, 0.9348], ["H", 0.7423, 0.2873, 0.8862], ["H", 0.1186, 0.6283, 0.868], ["H", 0.3104, 0.3463, 0.8966]]}, "structure_after_r2scan": {"lattice_angstrom": [[11.0, 0.0, 0.0], [-5.5, 9.526, 0.0], [0.0, 0.0, 26.119]], "sites_fractional": [["Mo", 0.2039, 0.7116, 0.0609], ["S", 0.8702, 0.3789, 0.0015], ["S", 0.8704, 0.378, 0.1199], ["Mo", 0.3705, 0.0445, 0.0599], ["S", 0.0378, 0.7115, 0.0008], ["S", 0.0375, 0.7121, 0.1208], ["Mo", 0.2047, 0.2108, 0.0605], ["S", 0.871, 0.8771, 0.0004], ["S", 0.87, 0.8777, 0.1196], ["Mo", 0.3708, 0.5446, 0.0607], ["S", 0.0386, 0.2107, 0.0011], ["S", 0.037, 0.2098, 0.1203], ["Mo", 0.5372, 0.8774, 0.0597], ["S", 0.2043, 0.5451, 0.0012], ["S", 0.2043, 0.5447, 0.1207], ["Mo", 0.5378, 0.3784, 0.06], ["S", 0.2039, 0.0445, 0.0003], ["S", 0.2056, 0.0447, 0.1202], ["Mo", 0.7035, 0.7107, 0.0602], ["S", 0.3707, 0.3783, 0.0007], ["S", 0.3714, 0.3779, 0.1203], ["Mo", 0.8707, 0.0439, 0.0598], ["S", 0.5367, 0.71, 0.0004], ["S", 0.5375, 0.7118, 0.1202], ["Mo", 0.7033, 0.2101, 0.06], ["S", 0.3695, 0.877, 0.0004], ["S", 0.3721, 0.8793, 0.1202], ["Mo", 0.871, 0.5459, 0.0607], ["S", 0.5372, 0.2113, 0.0], ["S", 0.5361, 0.2112, 0.1191], ["Mo", 0.0381, 0.8782, 0.0605], ["S", 0.7047, 0.545, 0.0004], ["S", 0.7036, 0.5447, 0.1203], ["Mo", 0.0378, 0.3776, 0.0608], ["S", 0.7042, 0.0443, 0.9998], ["S", 0.704, 0.0424, 0.1189], ["Be", 0.0939, 0.031, 0.7964], ["Be", 0.26, 0.4084, 0.6088], ["O", 0.6874, 0.233, 0.496], ["Be", 0.9415, 0.2548, 0.6531], ["O", 0.2661, 0.056, 0.405], ["O", 0.0284, 0.5737, 0.8539], ["Mg", 0.5371, 0.1145, 0.5447], ["O", 0.8254, 0.5851, 0.3733], ["Mg", 0.1576, 0.8344, 0.6025], ["Be", 0.5984, 0.7086, 0.4815], ["N", 0.0947, 0.2462, 0.6257], ["Be", 0.2418, 0.1729, 0.4312], ["Mg", 0.7592, 0.4856, 0.4955], ["Be", 0.7768, 0.8969, 0.4275], ["Be", 0.6163, 0.8911, 0.2691], ["Be", 0.9693, 0.5674, 0.3842], ["Be", 0.5582, 0.2252, 0.4604], ["O", 0.2391, 0.0744, 0.6214], ["O", 0.234, 0.5352, 0.445], ["Mg", 0.7458, 0.4493, 0.7144], ["Mg", 0.7649, 0.3908, 0.5987], ["O", 0.5523, 0.7297, 0.2783], ["Mg", 0.6065, 0.6444, 0.6857], ["N", 0.8467, 0.9789, 0.6509], ["Mg", 0.6572, 0.6355, 0.2678], ["Be", 0.7214, 0.6288, 0.5867], ["Be", 0.8924, 0.6168, 0.3171], ["N", 0.1616, 0.1324, 0.4854], ["Mg", 0.6732, 0.3796, 0.8096], ["O", 0.5725, 0.9534, 0.5459], ["O", 0.3597, 0.9494, 0.5876], ["O", 0.3395, 0.4139, 0.327], ["O", 0.7821, 0.3462, 0.8605], ["Be", 0.0052, 0.6368, 0.8049], ["Mg", 0.187, 0.0188, 0.6955], ["O", 0.6848, 0.1758, 0.2108], ["N", 0.0843, 0.7901, 0.6778], ["Be", 0.2601, 0.6058, 0.6056], ["N", 0.5545, 0.2047, 0.6184], ["Be", 0.5263, 0.0615, 0.2227], ["N", 0.9283, 0.4632, 0.5271], ["O", 0.5353, 0.4423, 0.2554], ["Mg", 0.4366, 0.8209, 0.696], ["Be", 0.9174, 0.702, 0.6519], ["O", 0.4908, 0.7006, 0.5225], ["N", 0.6419, 0.2394, 0.747], ["O", 0.8648, 0.85, 0.3929], ["O", 0.249, 0.0628, 0.8125], ["Be", 0.548, 0.0778, 0.7242], ["Be", 0.3214, 0.2126, 0.5065], ["O", 0.4133, 0.7482, 0.6123], ["Mg", 0.3397, 0.5116, 0.4998], ["Be", 0.0923, 0.512, 0.2893], ["N", 0.0145, 0.5741, 0.3214], ["O", 0.9492, 0.0271, 0.5534], ["O", 0.327, 0.2197, 0.7122], ["O", 0.9928, 0.3409, 0.8054], ["O", 0.0407, 0.9397, 0.2285], ["O", 0.5051, 0.9291, 0.2528], ["Be", 0.9029, 0.3956, 0.331], ["Be", 0.0471, 0.6138, 0.5495], ["O", 0.8515, 0.6941, 0.2774], ["Mg", 0.0793, 0.9617, 0.3714], ["N", 0.6321, 0.6911, 0.6093], ["Mg", 0.7597, 0.1724, 0.4279], ["O", 0.7412, 0.8496, 0.4834], ["O", 0.2515, 0.2717, 0.873], ["O", 0.1233, 0.7829, 0.7847], ["O", 0.8865, 0.3771, 0.3959], ["Mg", 0.3678, 0.5452, 0.3916], ["O", 0.0902, 0.7711, 0.5248], ["Mg", 0.2229, 0.056, 0.2629], ["Be", 0.9035, 0.9191, 0.6963], ["O", 0.2459, 0.2619, 0.2491], ["Be", 0.9502, 0.4029, 0.8552], ["Mg", 0.8261, 0.2358, 0.7565], ["O", 0.9973, 0.0715, 0.8251], ["O", 0.2336, 0.6709, 0.7133], ["O", 0.7444, 0.3185, 0.3092], ["O", 0.2522, 0.5913, 0.2669], ["O", 0.2309, 0.4208, 0.743], ["Be", 0.3873, 0.3269, 0.3612], ["Be", 0.0223, 0.704, 0.4709], ["Mg", 0.6738, 0.3551, 0.3773], ["Be", 0.4762, 0.832, 0.5035], ["O", 0.1143, 0.879, 0.3106], ["Mg", 0.7715, 0.0118, 0.5301], ["Mg", 0.2838, 0.9522, 0.4693], ["N", 0.3836, 0.8373, 0.4596], ["O", 0.417, 0.382, 0.5109], ["O", 0.3727, 0.3517, 0.6071], ["O", 0.1293, 0.6295, 0.5994], ["Mg", 0.8504, 0.9923, 0.3423], ["N", 0.9284, 0.2182, 0.4962], ["O", 0.5642, 0.1448, 0.4089], ["Mg", 0.0658, 0.2485, 0.8546], ["Be", 0.9203, 0.0321, 0.7726], ["Be", 0.1449, 0.3671, 0.6825], ["Be", 0.5189, 0.7128, 0.5831], ["O", 0.3906, 0.962, 0.3427], ["O", 0.8181, 0.2355, 0.6172], ["Be", 0.4895, 0.4261, 0.4523], ["Be", 0.4924, 0.4117, 0.5627], ["Mg", 0.0329, 0.3528, 0.5626], ["Be", 0.9673, 0.0788, 0.6106], ["O", 0.0536, 0.1076, 0.3425], ["N", 0.0968, 0.6773, 0.4231], ["Be", 0.3275, 0.217, 0.8377], ["Be", 0.7532, 0.0098, 0.6921], ["O", 0.6086, 0.3867, 0.4454], ["Be", 0.2026, 0.793, 0.7206], ["O", 0.6143, 0.0214, 0.6796], ["O", 0.5291, 0.5893, 0.4419], ["O", 0.3471, 0.3321, 0.4165], ["O", 0.86, 0.5653, 0.7767], ["O", 0.0098, 0.3473, 0.9], ["N", 0.0134, 0.973, 0.7424], ["Mg", 0.4018, 0.4044, 0.7496], ["O", 0.2608, 0.5052, 0.6538], ["O", 0.5773, 0.4665, 0.7092], ["Be", 0.402, 0.6831, 0.299], ["Be", 0.4206, 0.9837, 0.2855], ["Mg", 0.1318, 0.2791, 0.3077], ["O", 0.2369, 0.4842, 0.562], ["Be", 0.8411, 0.2976, 0.5109], ["Be", 0.029, 0.1398, 0.5063], ["Mg", 0.2005, 0.7674, 0.3471], ["Be", 0.3862, 0.0834, 0.6144], ["O", 0.8554, 0.5316, 0.6531], ["Mg", 0.9564, 0.7636, 0.7424], ["O", 0.467, 0.3237, 0.8128], ["N", 0.9924, 0.3555, 0.7015], ["Be", 0.3093, 0.5777, 0.7126], ["O", 0.7228, 0.9872, 0.4001], ["Mg", 0.0529, 0.5702, 0.6715], ["Mg", 0.0318, 0.4385, 0.4525], ["O", 0.87, 0.6857, 0.469], ["Mg", 0.5615, 0.2838, 0.2755], ["Be", 0.2261, 0.2067, 0.6193], ["O", 0.3716, 0.7069, 0.354], ["O", 0.6597, 0.4806, 0.562], ["Be", 0.249, 0.6894, 0.4417], ["Mg", 0.9357, 0.8474, 0.5249], ["Be", 0.8373, 0.7007, 0.4112], ["Be", 0.0792, 0.3879, 0.7555], ["O", 0.4694, 0.2578, 0.344], ["Mg", 0.4782, 0.3116, 0.6619], ["Be", 0.4186, 0.1037, 0.3738], ["Mg", 0.4295, 0.1728, 0.7613], ["Mg", 0.4972, 0.9094, 0.3925], ["O", 0.4175, 0.1452, 0.4977], ["Be", 0.2579, 0.9308, 0.7863], ["O", 0.8017, 0.0468, 0.7483], ["Be", 0.3889, 0.3896, 0.2734], ["O", 0.4709, 0.6718, 0.7211], ["O", 0.7652, 0.0079, 0.2813], ["O", 0.0003, 0.3453, 0.2933], ["O", 0.8194, 0.7512, 0.6888], ["Be", 0.9936, 0.8267, 0.2711], ["Mg", 0.8027, 0.1974, 0.2704], ["N", 0.4143, 0.0954, 0.2459], ["Be", 0.4513, 0.885, 0.5868], ["Be", 0.7871, 0.8163, 0.6276], ["N", 0.3683, 0.9644, 0.7374], ["O", 0.8831, 0.7503, 0.5944], ["Be", 0.6607, 0.1518, 0.64], ["H", 0.9756, 0.9445, 0.2055], ["H", 0.2411, 0.2619, 0.2123], ["H", 0.7019, 0.2552, 0.1903], ["H", 0.2627, 0.5944, 0.2302], ["H", 0.0017, 0.3663, 0.935], ["H", 0.7392, 0.2687, 0.8839], ["H", 0.123, 0.6205, 0.8663], ["H", 0.319, 0.3593, 0.8884]]}, "definitions": "The barrier for holes is the channel's valence edge less the insulator's, and that for electrons is the insulator's conduction edge less the channel's. By our own rule, the glass's valence edge passes over one filled level for every 20 anions, which in oxides usually puts it 0.2 to 0.7 eV under the highest, and with nitrogen can put it further. Its conduction edge passes over up to as many empty levels that are spread over fewer than ten atoms.", "run_times": ["r²SCAN and HSE06 on the channel in our DFT code, 2 runs (3 to 12 atoms): 8 to 30 s each on 16 vCPUs (AMD EPYC, Intel Xeon).", "melt, quench and vibrations of the glass with PET-MAD, 6 runs (147 atoms): 3,149 to 3,360 s each on 4 vCPUs (AMD EPYC).", "r²SCAN relaxation of the glass in our DFT code, 6 runs (147 atoms): 102 to 812 s each on 16 vCPUs (AMD EPYC, Intel Xeon).", "levels of the glass in our DFT code, once with HSE06 and twice with dielectric-dependent PBE0, 6 runs (147 atoms): 258 to 689 s each on 16 vCPUs (AMD EPYC, Intel Xeon).", "melt and quench of the film with PET-MAD, 16 runs (174 atoms): 2,611 to 4,003 s each on 4 vCPUs (AMD EPYC).", "relaxation of the sheet on the film with PET-MAD and D3, 16 runs (210 atoms): 623 to 987 s each on 4 vCPUs (AMD EPYC).", "r²SCAN+rVV10 relaxation of the stack in our DFT code, 16 runs (210 atoms): 82 to 425 s each on 16 vCPUs (AMD EPYC, Intel Xeon)."]}